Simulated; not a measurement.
{"formula": "Mg4Ir2Au", "space_group": "I4/mmm", "property": "Mössbauer parameters", "of": {"nucleus": "193Ir"}, "method": {"name": "r²SCAN", "program": "dft", "known_error": "These runs use's own PAW data, which differ from the ground state's."}, "notes": ["Spin–orbit coupling is left out, which can move the gradients at and beside Ir and Au. In our tests it moved some heavy elements' by next to nothing, and Bi's in Bi₂Se₃ by over half."], "values": {"sites": {"Ir": {"isomer_shift_mm_per_s": -0.1, "quadrupole_splitting_mm_per_s": -4.55, "Vzz_1e21_V_per_m2": -29.5, "asymmetry": 0.12, "Vzz_axis": "along c"}}}, "structure": {"cell": {"a": 6.276, "c": 6.203}, "sites": [["Mg", "8f", 0.25, 0.25, 0.25], ["Ir", "4c", 0, 0.5, 0], ["Au", "2a", 0, 0, 0]], "relaxed_in": "r²SCAN", "starting_structure": "a calculated one from the Alexandria database"}, "ground_state": {"method": "r²SCAN", "program": "dft", "energy_above_hull_meV_per_atom": 60, "magnetic_order": "none"}, "notes_on_the_results": {"notes": ["The parameters are for atoms at rest. Velocities are for the γ ray of 73 keV. The splitting has the sign of eQVzz, for the ground level's tabulated quadrupole moment Q of +751 mb (Stone, IAEA, INDC(NDS)-0833, 2021).", "By Löwdin's projections in the DFT code, Ir's d orbitals hold 8.74 electrons, and dxy + dx²−y² − (dxz + dyz)/2 − dz² is +0.12, with z along the axis of Vzz. These counts move charge from anions to cations, so they compare only between sites with like neighbours, and to about 0.03 electron. A positive imbalance makes Vzz more positive, but uneven p orbitals, which aren't counted, often outweigh it.", "The isomer shift is against Ir metal, from the density at the nucleus by a straight line that is fitted to the measured shifts of 7 sites. So few sites make the known error itself unsure, and five of them are complex ions, which we calculated in salts of our own choice."]}, "run_times": {"this_property": ["r²SCAN single point with electric field gradients (7 atoms, 15×15×15 k-mesh): 32 s on 4 vCPUs (Intel Xeon).", "r²SCAN single point with electric field gradients on a coarser k-mesh as a check (7 atoms, 1,536 k-points): 14 s on 4 vCPUs (AMD EPYC).", "r²SCAN single point (7 atoms, 9×9×9 k-mesh): 26 s on 4 vCPUs (Intel Xeon).", "Together these used 4.8 vCPU-minutes."]}}